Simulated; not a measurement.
{"formula": "Sc4Pt2In", "space_group": "P6_3/mmc", "property": "plasma frequency and Fermi velocity", "method": {"name": "r²SCAN", "program": "The DFT code and BoltzTraP2 26.3.1", "known_error": "In our tests on 28 metals, its plasma frequencies missed the measured ones by 13% in the median and were mostly too high, most of all in the magnets Fe and FeSn, at 1.7 and 2.6 times the measured."}, "notes": ["BoltzTraP2 interpolated the bands from 7462 irreducible k-points. The sums over the Fermi surface are at 300 K, without spin–orbit coupling. The plasma frequency is Drude's, unscreened. All electrons are taken to have one mean free path λ, which isn't calculated. Correlations that make electrons heavier are left out."], "structure": {"cell": {"a": 4.776, "c": 14.316}, "sites": [["Sc", "2a", 0, 0, 0], ["Sc", "2c", "1/3", "2/3", 0.25], ["Sc", "4f", "1/3", "2/3", 0.6292], ["Pt", "4f", "1/3", "2/3", 0.0591], ["In", "2b", 0, 0, 0.25]], "relaxed_in": "r²SCAN", "starting_structure": "a calculated one from the Alexandria database"}, "values": {"plasma_frequency_eV": 2.54, "rms_fermi_velocity_1e5_m_per_s": 2.72, "resistivity_times_mean_free_path_1e-16_ohm_m2": 22.3, "lowest_plasma_frequency_eV": 2.21, "highest_plasma_frequency_eV": 3.11, "resistivity_times_mean_free_path_along_best_axis_1e-16_ohm_m2": 15.6, "resistivity_times_mean_free_path_along_worst_axis_1e-16_ohm_m2": 28.4}, "ground_state": {"method": "r²SCAN", "program": "dft", "energy_above_hull_meV_per_atom": 79, "magnetic_order": "none"}, "notes_on_the_results": {"notes": ["The plasma frequency is 2.21 eV in the ab plane and 3.11 along c, with a root mean square of 2.54. On their own k-mesh, these sums have 0.68 states per eV and atom at the Fermi level.", "The resistivity times λ is 28.4 × 10⁻¹⁶ Ω m² in the ab plane and 15.6 along c, with a harmonic mean of 22.3."]}, "run_times": {"this_property": ["r²SCAN single point with band energies, 21 runs (14 atoms, 192 k-points): from 9 s (bands at 42 k-points) to 78 s (bands at 1,066 k-points) on 16 vCPUs, summing to 14 min.", "BoltzTraP2, band interpolation and Boltzmann transport, 6 runs (14 atoms, 8 bands): from 2 s (42 irreducible k-points) to 56 s (2,710 irreducible k-points) on 4 vCPUs (AMD EPYC), summing to 74 s.", "BoltzTraP2, band interpolation and Boltzmann transport (14 atoms, 8 bands, 7,462 irreducible k-points): 5.8 min on 32 vCPUs (Intel Xeon).", "Together these used 7.0 vCPU-hours."]}}